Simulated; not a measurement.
{"formula": "Hg2Cd3SeS4", "space_group": "I-4m2", "property": "relaxed structure and formation energy", "method": {"name": "r²SCAN+rVV10", "program": "our DFT code", "known_error": "On compounds with a large volume per atom in our tests, it missed measured formation enthalpies by 0.06 eV per atom and volumes by 1.7% on average. Its competing phases and elements may have used any of our builds. Put on one zero, their energies agreed within 0.13 meV per atom in nine of ten, but about one magnetic run in fifty ended in another state."}, "notes": ["A learned potential took the relaxation's first steps, and DFT finished it. No distortion of lower symmetry was looked for, except any that an order of spins or orbitals brings, so the crystal may be unstable against one.", "The values with spin–orbit coupling rest on a further run, with no atom moved. All the others leave it out.", "The hull is built from a list of measured and predicted phases of these elements, in the same method. Most of those were relaxed by a learned potential and then loosely by DFT, which in a few left the potential's cell as it was.", "A label such as Cd1 counts that element's sites, in the structure's order.", "Our list of phases has no other structure of this formula, so none was compared."], "caution": "Some of these results are doubtful; see the notes after them.", "values": {"formation_energy_eV_per_atom": -0.551, "energy_above_hull_meV_per_atom": 20, "cohesive_energy_eV_per_atom": 2.6, "band_gap_eV": 0.49, "gap_is_direct": true, "least_direct_gap_eV": 0.49, "density_g_per_cm3": 6.06, "volume_Å3_per_atom": 25.9, "magnetic_order": "none", "formation_energy_with_spin_orbit_eV_per_atom": -0.555, "band_gap_with_spin_orbit_eV": 0.45, "least_direct_gap_with_spin_orbit_eV": 0.45, "dimensions_of_bonding": 3, "is_polar": false, "nearest_neighbours_Å": {"Cd–S": 2.54, "Hg–S": 2.56, "Hg–Se": 2.64}, "neighbours": {"Hg": "2 S at 2.56 Å and 2 Se at 2.64 Å [HgS₂Se₂ tetrahedron]", "Cd1": "4 S at 2.54 Å [CdS₄ tetrahedron]", "Cd2": "4 S at 2.54 Å [CdS₄ tetrahedron]", "Se": "4 Hg at 2.64 Å", "S1": "4 Cd at 2.54 Å", "S2": "2 Cd at 2.54 Å and 2 Hg at 2.56 Å"}, "lowest_mixture_of_other_formulas": [{"formula": "CdS", "space_group": "P6_3mc", "share_of_atoms": 0.6, "formation_energy_eV_per_atom": -0.786, "structure_is_from": "the Materials Project"}, {"formula": "HgS", "space_group": "P3_221", "share_of_atoms": 0.2, "formation_energy_eV_per_atom": -0.242, "structure_is_from": "the Materials Project"}, {"formula": "HgSe", "space_group": "P3_221", "share_of_atoms": 0.2, "formation_energy_eV_per_atom": -0.254, "structure_is_from": "the Materials Project"}], "energy_above_that_mixture_meV_per_atom": 20}, "structure": {"cell": {"a": 4.186, "c": 29.56}, "sites": [["Hg", "4e", 0, 0, 0.1953], ["Cd", "2a", 0, 0, 0], ["Cd", "4e", 0, 0, 0.4029], ["Se", "2c", 0, 0.5, 0.25], ["S", "4f", 0, 0.5, 0.0486], ["S", "4f", 0, 0.5, 0.6455]], "relaxed_in": "r²SCAN+rVV10", "before_relaxation": {"source": "a calculated one, made by putting other elements into a structure from the Materials Project or the Crystallography Open Database and relaxing it with the learned potential PET-OMat", "space_group": "I-4m2", "cell": {"a": 4.269, "c": 29.945}, "sites": [["Hg", "4e", 0, 0, 0.1953], ["Cd", "2a", 0, 0, 0], ["Cd", "4e", 0, 0, 0.4031], ["Se", "2c", 0, 0.5, 0.25], ["S", "4f", 0, 0.5, 0.0484], ["S", "4f", 0, 0.5, 0.6452]]}}, "repeats": [{"of": "relaxation and ground state", "report": ["VASP relaxed Hg₂Cd₃SeS₄ again in r²SCAN+rVV10, from our DFT code's structure but with its own starting spins, with VASP's own PAW files and energies of the elements. Our DFT code's values are in brackets.", "It has space group I-4m2, with a = 4.186 Å (4.186 Å), c = 29.548 Å (29.560 Å), and no atom shifted by more than 0.003 Å within the cell.", "Formation energy: −0.554 eV per atom (−0.551).", "Volume: 25.88 Å³ per atom (25.90).", "Gap: 0.48 eV (0.49)."], "run_times": {"this_calculation": ["The learned potential PET-OMat, finite-difference Hessian to precondition DFT's relaxation (10 atoms): 9 s on 4 vCPUs (AMD EPYC)."]}}], "notes_on_the_results": {"notes": ["With a gap as narrow as this crystal's, r²SCAN+rVV10 can put the wrong valley lowest, as it does in Ge.", "Through its 2 Se and 2 S, Hg shares corners with 8 Hg (Hg–S/Se–Hg 105 to 112°) and 4 Cd. Through its 4 S, Cd1 shares corners with 12 Cd (Cd–S–Cd 109 to 111°). Through its 4 S, Cd2 shares corners with 4 Hg and 8 Cd (Cd–S–Cd 109 to 111°).", "The formation energy is relative to solid Hg, hcp Cd, trigonal Se and orthorhombic S₈.", "The HgSe in the mixture lies 24 meV per atom below its usual form, which is in space group F-43m (COD 9000047).", "No moments survive from a start with parallel spins.", "The band gap is direct, at Γ.", "In r²SCAN+rVV10, a gap as narrow as this crystal's is often half the real one, or less."]}, "run_times": {"relaxation_and_ground_state": ["The learned potential PET-MAD, first guess at the structure, which DFT may not use (10 atoms): 10 s on 4 vCPUs (Intel Xeon).", "Our DFT code, r²SCAN+rVV10 single point, 4 runs (10 atoms): from 10 s (49 k-points) to 23 s (243 k-points) on 4 vCPUs (AMD EPYC), summing to 76 s.", "Our DFT code, r²SCAN+rVV10 relaxation (10 atoms, 81 k-points, 5 steps): 27 s on 4 vCPUs (AMD EPYC).", "Our DFT code, r²SCAN+rVV10 single point with band energies (10 atoms, 128 k-points, bands at 74 k-points): 9 s on 16 vCPUs (AMD EPYC).", "Our DFT code, r²SCAN+rVV10 single point with band energies (10 atoms, 128 k-points, bands at 7 k-points): 17 s on 4 vCPUs (AMD EPYC).", "Our DFT code, r²SCAN+rVV10+SOC single point with band energies (10 atoms, 49 k-points, bands at 7 k-points): 22 s on 16 vCPUs (Intel Xeon).", "Together these used 17 vCPU-minutes."]}}